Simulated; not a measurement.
{"material": "HfO2 with uncompensated vacancies on 1.56% of the O sites, as a (111) film at -2% biaxial strain", "series": ["HfO2 with n uncompensated anion vacancies, in a cell of 32 formula units, as a (111) film at -2% strain: the number n changes", "Fluorite oxides with 1 uncompensated anion vacancy, in a cell of 32 formula units, as a (111) film at -2% strain: the host changes", "HfO2 with 1 uncompensated anion vacancy, in a cell of 32 formula units, as a (111) film: the strain changes"], "method": "Plane-wave PAW DFT in our DFT code, with static nuclei, in a neutral periodic cell of 32 formula units, Hf32O63. Structures were searched with the learned potential PET-MAD, which also proposed the steps, and relaxed on r²SCAN+rVV10's forces at the k-point (¼, ¼, ¼). Values in r²SCAN, PBEsol and LDA are each relaxed again in that functional, on its own lattice, and HSE06's are single points on the r²SCAN+rVV10 structures. Energies, gaps and charges are taken on four k-points that include Γ, after a search for lower electronic states, which also tries spin in the main method, and in the others if the gap is narrow. A gap is between the last filled and the first empty level there, a defect's included. The smooth cutoff is centred at 570 eV, or 510 eV in HSE06. The film is a bulk cell with no surfaces, whose plane is held at this strain from the same composition's stress-free polar phase (positive is tensile). It can stretch and shear out of that plane. The polar phase's long axis is a, its polar and spacer layers alternate along b, and its polar axis is c. Space groups are those of the pure oxides. The starting state was tested for a plateau by relaxing its atoms further, towards 0.001 eV/Å, and then its cell if they moved, and any fall of over 0.5 meV per formula unit was kept. The reversed states and any minimum on a route weren't tested so. Coordinations are Hoppe's effective ones, with their weighted bond lengths. The dopants' and vacancies' sites aren't searched again in the reversed state, so it can differ in energy. Uniform reversal is a climbing elastic band on which the rows of anions along c are held in step, as is the ions' net shift along a and b. The atoms are otherwise free. A barrier is its top over the starting state. That top wasn't tested for a second unstable direction, so a lower way may lie beside it. The polarisation is half the charge that a reversal moves along c, by Berry phases. Those phases, and the images' and the reversed state's energies, are at (¼, ¼, ¼). The steepest slope is the field along c at which the band's own path would run downhill throughout. Nothing is relaxed in a field, so it only estimates the intrinsic coercive field. Real films switch by nuclei and moving walls, at lower fields. The free path holds no atoms, and its barrier depends on the cell's size. It was searched with PET-MAD, on which its way between the saddles rests. The other methods have only the saddle that is highest in the main one. PET-MAD would relax an uncompensated vacancy as a charged one, so it searched with those filled, and DFT refined the summits with them empty. So a path that begins at such a vacancy wasn't looked for.", "known_errors": ["The checks against measurements give mean differences, for r²SCAN+rVV10 unless another method is named. Our marks were set beforehand. A value's is in brackets, and changes between compositions or stresses have to be within 50% of their size, with 80% going the right way.", "The polarisation by the tetragonal route, against spontaneous ones inferred from Y-doped HfO2 films: 12% off on 3 values (mark 20%). This met our marks.", "That polarisation, against √3 times the remanent one of (111) HfO2 films with Ce, Y or Zr: 2.1 times as large on 5 values (mark 20%); the changes are 46% off; 2 of 2 go the right way. This missed our marks. A remanent value counts only the part of a film that is polar and switches.", "The steepest slope of a uniform reversal's energy against its polarisation, on the route where it's least, against the coercive fields along c of (111) HfO2 films with Ce, Y or Zr: 7.7 times as large on 5 values (mark 50%). This missed our marks. Films switch by nuclei and moving walls.", "Barriers have no measured values. Other dopants weren't checked, nor the effects of vacancies or strain.", "VASP's r²SCAN+rVV10 differs by 4% on 22 barriers (of 74 meV per formula unit on average).", "In undoped crystals, on 24 barriers (of 106 meV per formula unit on average), the differences from the RPA are 5% for r²SCAN+rVV10, 7% for r²SCAN, 5% for PBEsol, 9% for LDA and 12% for HSE06.", "The free path is searched twice, the second time harder, and the lower sound one is kept. ", "Our DFT code warns that the Berry phases' mesh is coarse, but 2×2×4 k-points changed 15 polarisations by 0.3% at most.", "Another quasi-random arrangement of the dopants changed 48 uniform barriers by 11% on average, and 37 meV per formula unit at most."], "starting_state": {"r²SCAN+rVV10": {"a_b_c_A": [5.18, 4.979, 5.002], "angles_deg": [88.5, 88.6, 88.7], "volume_per_cation_site_A3": 32.23, "by_element": {"Hf": {"coordination": 6.7, "bond_A": 2.115, "bader_charge_e": 2.69}, "O": {"coordination": 3.4, "bond_A": 2.114, "bader_charge_e": -1.36}}, "mean_anion_shifts_from_fluorite_A": {"tetragonal_along_a": 0.353, "polar_along_c": 0.308, "antipolar_along_c": 0.304}, "mean_stress_in_the_plane_GPa": -9.1}, "gap_eV": {"r²SCAN+rVV10": 2.18, "HSE06": 2.85}}, "uniform_reversal": {"by the tetragonal structure": {"motion": "The threefold oxygens go back through their fluorite sites, and the same layers end polar.", "barrier_meV_per_formula_unit": {"r²SCAN+rVV10": 67.5, "PBEsol": 62.7, "LDA": 64.9, "HSE06": 52.5}, "polarisation_uC_per_cm2": {"r²SCAN+rVV10": 58.7, "r²SCAN": 56.6, "PBEsol": 58.9, "LDA": 61.5}, "steepest_slope_as_a_field_there_and_back_MV_per_cm": {"LDA": [15.8, 15.7]}, "reversed_state's_energy_meV_per_formula_unit": {"r²SCAN+rVV10": -1.6, "r²SCAN": -1.9, "PBEsol": -1.6, "LDA": -1.4}, "no_field": "In r²SCAN+rVV10, r²SCAN and PBEsol the band takes another way, or is too irregular for one.", "r²SCAN+rVV10": {"band": "It began as a straight one by the undistorted tetragonal structure, since a band by way of the relaxed tetragonal minimum was higher.", "polarisation_normal_to_the_film_uC_per_cm2": 35.1, "anions'_mean_travel_against_the_cations_A": 0.614, "effective_charge_of_an_anion_over_that_travel_e": -1.95, "images": {"charge_switched_uC_per_cm2": [0.0, 6.1, 12.5, 19.2, 26.7, 35.0, 44.2, 53.6, 58.9, 59.9, 57.7, 59.9, 64.5, 72.8, 81.9, 90.2, 97.8, 104.7, 111.2, 117.5], "energy_meV_per_formula_unit": [0.0, 6.9, 24.2, 44.9, 61.4, 67.9, 64.2, 57.2, 55.7, 55.8, 55.7, 55.6, 57.2, 63.5, 67.1, 60.1, 43.2, 22.5, 5.3, -1.6], "largest_force_left_eV_per_A": 0.06}}, "top": {"r²SCAN+rVV10": {"a_b_c_A": [5.207, 5.021, 5.042], "angles_deg": [87.6, 87.9, 87.9], "volume_per_cation_site_A3": 32.88, "by_element": {"Hf": {"coordination": 6.2, "bond_A": 2.112, "bader_charge_e": 2.69}, "O": {"coordination": 3.2, "bond_A": 2.112, "bader_charge_e": -1.37}}, "mean_anion_shifts_from_fluorite_A": {"tetragonal_along_a": 0.304, "polar_along_c": 0.118, "antipolar_along_c": 0.094}, "mean_stress_in_the_plane_GPa": -4.9}, "gap_eV": {"r²SCAN+rVV10": 2.03, "HSE06": 2.71}}}, "with the layers changing roles": {"motion": "The spacer layers turn polar as the polar ones turn into spacers. Halfway is the Pbcn structure, or the tetragonal one where the antipolar shift vanishes.", "barrier_meV_per_formula_unit": {"r²SCAN+rVV10": 67.3, "r²SCAN": 61.8, "PBEsol": 62.6, "LDA": 64.7, "HSE06": 52.2}, "polarisation_uC_per_cm2": {"r²SCAN+rVV10": 58.6, "r²SCAN": 56.5, "PBEsol": 58.8, "LDA": 61.4}, "steepest_slope_as_a_field_there_and_back_MV_per_cm": {"r²SCAN+rVV10": [15.7, 13.5], "r²SCAN": [13.8, 11.7], "PBEsol": [15.0, 13.0], "LDA": [16.3, 14.3]}, "reversed_state's_energy_meV_per_formula_unit": {"r²SCAN+rVV10": 8.4, "r²SCAN": 8.2, "PBEsol": 7.7, "LDA": 7.4}, "antipolar_shift_near_halfway_A": {"r²SCAN+rVV10": 0.01, "r²SCAN": 0.01, "PBEsol": 0.01, "LDA": 0.0}, "r²SCAN+rVV10": {"polarisation_normal_to_the_film_uC_per_cm2": 35.0, "anions'_mean_travel_against_the_cations_A": 0.602, "effective_charge_of_an_anion_over_that_travel_e": -1.99, "images": {"charge_switched_uC_per_cm2": [0.0, 6.3, 12.7, 19.5, 26.9, 35.3, 43.5, 51.3, 56.6, 61.4, 67.3, 74.8, 82.4, 89.3, 95.8, 101.5, 106.5, 111.8, 117.2], "energy_meV_per_formula_unit": [0.0, 7.1, 24.6, 45.4, 61.5, 67.8, 64.3, 58.6, 56.0, 55.8, 58.9, 64.4, 67.3, 63.7, 53.2, 38.9, 25.4, 13.4, 8.4], "largest_force_left_eV_per_A": 0.08}}, "top": {"r²SCAN+rVV10": {"a_b_c_A": [5.21, 5.021, 5.042], "angles_deg": [87.6, 87.9, 87.9], "volume_per_cation_site_A3": 32.9, "by_element": {"Hf": {"coordination": 6.2, "bond_A": 2.112, "bader_charge_e": 2.69}, "O": {"coordination": 3.2, "bond_A": 2.112, "bader_charge_e": -1.37}}, "mean_anion_shifts_from_fluorite_A": {"tetragonal_along_a": 0.305, "polar_along_c": 0.116, "antipolar_along_c": 0.093}, "mean_stress_in_the_plane_GPa": -4.7}, "gap_eV": {"r²SCAN+rVV10": 2.03, "HSE06": 2.72}}}, "across the cation planes": {"motion": "The threefold oxygens go on through a plane of cations, by the Pbcm structure. That moves charge the opposite way to the other two routes.", "barrier_meV_per_formula_unit": {"r²SCAN+rVV10": 138.6, "r²SCAN": 154.3, "PBEsol": 138.4, "LDA": 131.5, "HSE06": 164.2}, "polarisation_uC_per_cm2": {"r²SCAN+rVV10": 65.4, "r²SCAN": 66.9, "PBEsol": 65.3, "LDA": 64.8}, "steepest_slope_as_a_field_there_and_back_MV_per_cm": {"r²SCAN+rVV10": [17.0, 18.3], "r²SCAN": [18.6, 19.5], "PBEsol": [18.0, 19.4], "LDA": [18.1, 19.3]}, "reversed_state's_energy_meV_per_formula_unit": {"r²SCAN+rVV10": -0.3, "r²SCAN": -0.2, "PBEsol": -0.3, "LDA": -0.2}, "r²SCAN+rVV10": {"polarisation_normal_to_the_film_uC_per_cm2": 39.1, "anions'_mean_travel_against_the_cations_A": 0.655, "effective_charge_of_an_anion_over_that_travel_e": -2.04, "images": {"charge_switched_uC_per_cm2": [0.0, 6.1, 16.5, 32.0, 49.7, 69.9, 86.8, 101.6, 114.3, 124.2, 130.8], "energy_meV_per_formula_unit": [0.0, 6.7, 34.3, 86.6, 129.0, 138.7, 124.4, 80.5, 34.2, 7.1, -0.3], "largest_force_left_eV_per_A": 0.08}}, "top": {"r²SCAN+rVV10": {"a_b_c_A": [5.19, 4.946, 4.934], "angles_deg": [89.7, 89.3, 88.9], "volume_per_cation_site_A3": 31.65, "by_element": {"Hf": {"coordination": 6.3, "bond_A": 2.113, "bader_charge_e": 2.67}, "O": {"coordination": 3.2, "bond_A": 2.105, "bader_charge_e": -1.36}}, "mean_anion_shifts_from_fluorite_A": {"tetragonal_along_a": 0.395, "polar_along_c": 0.647, "antipolar_along_c": 0.644}, "mean_stress_in_the_plane_GPa": -5.6}, "gap_eV": {"r²SCAN+rVV10": 2.48, "HSE06": 3.16}}}}, "easiest_uniform_route": {"r²SCAN+rVV10": "with the layers changing roles or by the tetragonal structure (within 2 meV)", "PBEsol": "with the layers changing roles or by the tetragonal structure (within 2 meV)", "LDA": "with the layers changing roles or by the tetragonal structure (within 2 meV)", "HSE06": "with the layers changing roles or by the tetragonal structure (within 2 meV)"}, "lowest_free_path_found": {"search": "PET-MAD relaxed 14 paths, towards 3 reversed states. The one that was kept, by its r²SCAN+rVV10 top, began as the route across the cation planes, taken by single rows of oxygen. It has 8 high summits in PET-MAD, of which r²SCAN+rVV10 refined 2.", "barrier_meV_per_formula_unit": {"r²SCAN+rVV10": 31.1, "r²SCAN": 31.6, "PBEsol": 28.7, "LDA": 30.5, "HSE06": 30.3}, "PET-MAD": {"deepest_well_on_the_way_under_both_polar_states_meV_per_formula_unit": 19}, "r²SCAN+rVV10": {"barrier_eV_per_cell": 1.0, "barrier_over_the_lowest_uniform_one": 0.46, "rows_of_oxygen_at_the_top": {"under a fifth of the way": 4, "on their way": 4, "over four fifths of the way": 0}}, "top": {"r²SCAN+rVV10": {"a_b_c_A": [5.154, 5.01, 5.04], "angles_deg": [87.8, 88.5, 88.6], "volume_per_cation_site_A3": 32.49, "by_element": {"Hf": {"coordination": 6.6, "bond_A": 2.116, "bader_charge_e": 2.68}, "O": {"coordination": 3.4, "bond_A": 2.113, "bader_charge_e": -1.36}}, "mean_anion_shifts_from_fluorite_A": {"tetragonal_along_a": 0.346, "polar_along_c": 0.429, "antipolar_along_c": 0.425}, "mean_stress_in_the_plane_GPa": -6.1}, "gap_eV": {"r²SCAN+rVV10": 2.33, "HSE06": 2.98}}}, "changes": {"from": "HfO2 with uncompensated vacancies on 1.56% of the O sites, as a (111) film at 0% biaxial strain", "the barrier to uniform reversal by the tetragonal structure, in meV per formula unit": {"r²SCAN+rVV10": -16.0, "PBEsol": -16.0, "LDA": -13.2, "HSE06": -25.4, "methods_agree_on_the_sign": "yes among these, but there is no value in r²SCAN"}, "the barrier to uniform reversal with the layers changing roles, in meV per formula unit": "Not compared, as the two cases' bands pass by different structures halfway.", "the barrier to uniform reversal across the cation planes, in meV per formula unit": {"r²SCAN+rVV10": -24.9, "r²SCAN": -23.3, "PBEsol": -25.3, "LDA": -27.3, "HSE06": -28.7, "methods_agree_on_the_sign": "yes"}, "the barrier on the lowest free path found, in meV per formula unit": {"r²SCAN+rVV10": -25.0, "r²SCAN": -24.7, "PBEsol": -23.5, "LDA": -24.7, "HSE06": -24.6, "methods_agree_on_the_sign": "yes"}, "the polarisation that reverses by the tetragonal structure, in μC/cm²": {"r²SCAN+rVV10": 4.1, "r²SCAN": 3.9, "PBEsol": 3.8, "LDA": 3.9, "methods_agree_on_the_sign": "yes"}, "the polarisation that reverses across the cation planes, in μC/cm²": {"r²SCAN+rVV10": -2.1, "r²SCAN": -1.9, "PBEsol": -1.8, "LDA": -1.8, "methods_agree_on_the_sign": "yes"}}, "r²SCAN+rVV10_structure_at_the_top_with_the_layers_changing_roles": {"cell_A": [[10.415, 0.205, 0.214], [0.165, 10.038, 0.214], [0.165, 0.205, 10.081]], "fractional_positions": {"Hf": "0.0044 0.9985 0.0101; 0.0069 0.9968 0.5084; 0.9903 0.2445 0.2597; 0.9911 0.2429 0.7578; 0.0061 0.4982 0.0090; 0.0061 0.4980 0.5112; 0.9928 0.7445 0.2592; 0.9919 0.7433 0.7567; 0.2416 0.0131 0.2575; 0.2473 0.0070 0.7655; 0.2505 0.2485 0.0231; 0.2625 0.2508 0.5179; 0.2475 0.5082 0.2675; 0.2454 0.5072 0.7645; 0.2594 0.7501 0.0155; 0.2603 0.7536 0.5171; 0.5020 0.9972 0.0099; 0.5060 0.9980 0.5102; 0.4903 0.2439 0.2575; 0.4913 0.2433 0.7610; 0.5032 0.4962 0.0101; 0.5071 0.4986 0.5110; 0.4914 0.7447 0.2577; 0.4931 0.7420 0.7580; 0.7444 0.0088 0.2643; 0.7455 0.0058 0.7660; 0.7607 0.2528 0.0178; 0.7581 0.2502 0.5181; 0.7449 0.5097 0.2651; 0.7462 0.5056 0.7662; 0.7609 0.7514 0.0169; 0.7585 0.7512 0.5179", "O": "0.1012 0.1287 0.3812; 0.1449 0.1334 0.6396; 0.1009 0.1407 0.8985; 0.0946 0.3762 0.1513; 0.1617 0.3867 0.4092; 0.0916 0.3884 0.6616; 0.1629 0.3935 0.9105; 0.1449 0.6324 0.1402; 0.1015 0.6312 0.3887; 0.1449 0.6331 0.6386; 0.1017 0.6363 0.8903; 0.0912 0.8950 0.1621; 0.1638 0.8887 0.4073; 0.0931 0.8868 0.6574; 0.1607 0.8911 0.9093; 0.3922 0.1183 0.1404; 0.3502 0.1167 0.3910; 0.3972 0.1173 0.6416; 0.3477 0.1177 0.8925; 0.3397 0.3644 0.1586; 0.4141 0.3620 0.4081; 0.3412 0.3639 0.6577; 0.4122 0.3599 0.9094; 0.3960 0.6179 0.1402; 0.3510 0.6176 0.3912; 0.3972 0.6173 0.6409; 0.3509 0.6176 0.8906; 0.3403 0.8650 0.1549; 0.4178 0.8573 0.4115; 0.3415 0.8647 0.6578; 0.4118 0.8617 0.9051; 0.6446 0.1363 0.1395; 0.6007 0.1345 0.3895; 0.6453 0.1306 0.6398; 0.6000 0.1296 0.8894; 0.5910 0.3900 0.1604; 0.6635 0.3905 0.4096; 0.5925 0.3847 0.6582; 0.6601 0.3861 0.9083; 0.6453 0.6367 0.1401; 0.6018 0.6341 0.3894; 0.6455 0.6300 0.6391; 0.6014 0.6300 0.8892; 0.5905 0.8914 0.1605; 0.6642 0.8910 0.4087; 0.5936 0.8842 0.6567; 0.6596 0.8865 0.9088; 0.8999 0.1204 0.1394; 0.8498 0.1179 0.3906; 0.8974 0.1156 0.6400; 0.8502 0.1187 0.8905; 0.8409 0.3676 0.1558; 0.9137 0.3619 0.4088; 0.8408 0.3620 0.6579; 0.9122 0.3640 0.9053; 0.8979 0.6192 0.1402; 0.8511 0.6192 0.3902; 0.8961 0.6162 0.6405; 0.8510 0.6179 0.8907; 0.8416 0.8665 0.1563; 0.9143 0.8605 0.4090; 0.8407 0.8624 0.6581; 0.9124 0.8624 0.9058"}}, "notes_on_the_results": {"doubts": ["In r²SCAN the band by the tetragonal structure settled on another way than in r²SCAN+rVV10, so its top (62.0 meV per formula unit) isn't counted as this route's barrier."]}, "run_times": ["tighter r²SCAN+rVV10 relaxations of the phases in our DFT code, 5 runs (95 atoms): 65 to 476 s each on 8 vCPUs (AMD EPYC, Intel Xeon).", "one route's r²SCAN+rVV10 relaxations and elastic bands in our DFT code, with starts and steps from PET-MAD, 4 runs (95 atoms): 2,280 to 7,272 s each on 8 vCPUs (AMD EPYC, Intel Xeon).", "a search for paths with PET-MAD, and its r²SCAN+rVV10 saddles in our DFT code, 2 runs (95 atoms): 5,301 to 5,736 s each on 16 vCPUs (Intel Xeon).", "r²SCAN+rVV10 single points in our DFT code, with a search for lower electronic states and Bader charges (95 atoms): 7,329 s on 8 vCPUs (Intel Xeon).", "the phases, bands and saddle relaxed again in r²SCAN, in our DFT code, with steps from PET-MAD (95 atoms): 22,800 s on 8 vCPUs (AMD EPYC).", "tighter r²SCAN relaxations of the phases in our DFT code (95 atoms): 308 s on 8 vCPUs (AMD EPYC 9755).", "r²SCAN single points in our DFT code, with a search for lower electronic states (95 atoms): 1,155 s on 8 vCPUs (AMD EPYC 9755).", "the phases, bands and saddle relaxed again in PBEsol, in our DFT code, with steps from PET-MAD (95 atoms): 7,588 s on 8 vCPUs (Intel Xeon).", "tighter PBEsol relaxations of the phases in our DFT code (95 atoms): 177 s on 8 vCPUs (AMD EPYC).", "PBEsol single points in our DFT code, with a search for lower electronic states (95 atoms): 391 s on 8 vCPUs (Intel Xeon).", "the phases, bands and saddle relaxed again in LDA, in our DFT code, with steps from PET-MAD (95 atoms): 9,219 s on 8 vCPUs (AMD EPYC 9755).", "tighter LDA relaxations of the phases in our DFT code (95 atoms): 243 s on 8 vCPUs (AMD EPYC 9755).", "LDA single points in our DFT code, with a search for lower electronic states (95 atoms): 282 s on 8 vCPUs (AMD EPYC 9755).", "HSE06 single points in our DFT code, with a search for lower electronic states (95 atoms): 11,486 s on 16 vCPUs (Intel Xeon).", "r²SCAN+rVV10 single points in our DFT code, with a search for lower electronic states and Berry phases (95 atoms): 3,660 s on 8 vCPUs (Intel Xeon).", "r²SCAN single points in our DFT code, with a search for lower electronic states and Berry phases (95 atoms): 5,094 s on 8 vCPUs (AMD EPYC 9755).", "PBEsol single points in our DFT code, with a search for lower electronic states and Berry phases (95 atoms): 1,658 s on 8 vCPUs (Intel Xeon).", "LDA single points in our DFT code, with a search for lower electronic states and Berry phases (95 atoms): 970 s on 8 vCPUs (AMD EPYC 9755)."]}